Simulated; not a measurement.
{"formula": "Pr6RuBr10", "space_group": "P-1", "property": "relaxed structure and formation energy", "method": {"name": "r²SCAN+rVV10", "program": "our DFT code", "known_error": "On compounds with a large volume per atom in our tests, it missed measured formation enthalpies by 0.06 eV per atom and volumes by 1.7% on average. Its competing phases and elements may have used any of our builds. Put on one zero, their energies agreed within 0.13 meV per atom in nine of ten, but about one magnetic run in fifty ended in another state."}, "notes": ["The hull is built from a list of measured and predicted phases of these elements, in the same method. Most of those were relaxed by a learned potential and then loosely by DFT, which in a few left the potential's cell as it was.", "A label such as Pr1 counts that element's sites, in the structure's order.", "The formation energy is relative to double hcp Pr, hcp Ru and solid Br₂.", "Our list of phases has no other structure of this formula, so none was compared.", "Pr is calculated as trivalent, with its 4f electrons held in the core, so their moment and levels are left out. Its PAW file is pslibrary's, regenerated with an added f projector that was set by agreement with VASP.", "Holding 4f in the core leaves false steps in formation energy from one lanthanide to the next. The energy above the hull mostly cancels these steps. A frozen 4f shell overstates the lanthanides' contraction. In our r²SCAN tests against measured cells, insulators' volumes were typically 2% too large with Pr or Nd and 1 to 2% too small with Dy to Tm, against 0.5% too large with Y, La or Lu.", "Its gap is called direct or indirect in the zone of the magnetic cell, which is twice as large as the crystal's primitive cell and folds its bands.", "r²SCAN+rVV10 can choose the wrong magnetic order, or give one to a crystal that really has none."], "caution": "Some of these results are doubtful; see the notes after them.", "values": {"formation_energy_eV_per_atom": -1.798, "energy_above_hull_meV_per_atom": 0, "band_gap_eV": 0.33, "gap_is_direct": true, "least_direct_gap_eV": 0.33, "density_g_per_cm3": 4.99, "volume_Å3_per_atom": 34.17, "magnetic_order_without_4f_moments": "antiferromagnetic", "kind_of_order_is_decided_in_this_method": true, "net_moment_without_4f_moments_μB_per_formula_unit": 0.0, "dimensions_of_bonding": 3, "is_polar": false, "nearest_neighbours_Å": {"Pr–Ru": 2.73, "Pr–Br": 2.91}, "neighbours": {"Pr1, Pr2 and Pr3": "1 Ru at 2.73 to 2.90 Å and 5 Br at 2.91 to 3.15 Å", "Ru": "6 Pr (2 at 2.73, 2 at 2.77 and 2 at 2.90 Å) [octahedron]", "Br1, Br2 and Br3": "3 Pr at 2.96 to 3.15 Å", "Br4": "2 Pr at 2.91 and 2.95 Å (84° apart)", "Br5": "4 Pr at 3.09 to 3.15 Å"}, "shortest_distances_of_other_pairs_Å": {"Pr–Pr": 3.88}, "lowest_mixture_of_other_formulas": [{"formula": "Pr2Br5", "space_group": "P2_1/m", "share_of_atoms": 0.515, "formation_energy_eV_per_atom": -2.112, "structure_is_from": "the Materials Project"}, {"formula": "Pr3RuBr3", "space_group": "I4_132", "share_of_atoms": 0.412, "formation_energy_eV_per_atom": -1.397, "structure_is_by_analogy": true}, {"formula": "Pr2Br3", "space_group": "C2/m", "share_of_atoms": 0.073, "formation_energy_eV_per_atom": -1.79, "structure_is_by_analogy": true}], "energy_above_that_mixture_meV_per_atom": -4}, "structure": {"cell": {"a": 7.627, "b": 9.436, "c": 9.352, "alpha": 110.23, "beta": 97.63, "gamma": 107.48}, "sites": [["Pr", "2i", 0.0188, 0.6935, 0.8986], ["Pr", "2i", 0.1234, 0.0423, 0.7508], ["Pr", "2i", 0.3873, 0.1553, 0.1992], ["Ru", "1a", 0, 0, 0], ["Br", "2i", 0.0976, 0.3706, 0.8267], ["Br", "2i", 0.1785, 0.7224, 0.6273], ["Br", "2i", 0.2715, 0.0783, 0.462], ["Br", "2i", 0.3831, 0.4813, 0.2856], ["Br", "2i", 0.4472, 0.8223, 0.082]], "relaxed_in": "r²SCAN+rVV10", "before_relaxation": {"source": "a calculated one from the Materials Project", "space_group": "P-1", "cell": {"a": 7.713, "b": 9.465, "c": 9.566, "alpha": 109.19, "beta": 96.95, "gamma": 106.93}, "sites": [["Pr", "2i", 0.027, 0.704, 0.9051], ["Pr", "2i", 0.1301, 0.0505, 0.7555], ["Pr", "2i", 0.3772, 0.1511, 0.1948], ["Ru", "1a", 0, 0, 0], ["Br", "2i", 0.0968, 0.3737, 0.8322], ["Br", "2i", 0.1952, 0.7374, 0.6425], ["Br", "2i", 0.2538, 0.0801, 0.4557], ["Br", "2i", 0.3612, 0.47, 0.2827], ["Br", "2i", 0.448, 0.824, 0.0797]]}}, "notes_on_the_results": {"notes": ["DFT reaches this structure both by itself and after a learned potential has taken the relaxation's first steps. No distortion of lower symmetry was looked for, except any that an order of spins or orbitals brings, so the crystal may be unstable against one.", "Through its 5 Br, Pr1 shares edges with 2 Pr, and corners with 6 Pr (Pr–Br–Pr 80 to 177°). Through its 5 Br, Pr2 shares edges with 2 Pr, and corners with 7 Pr (Pr–Br–Pr 80 to 177°). Through its 5 Br, Pr3 shares edges with 3 Pr, and corners with 5 Pr (Pr–Br–Pr 81 to 171°). That count leaves out Ru.", "In r²SCAN+rVV10, a gap as narrow as this crystal's is often half the real one, or less."]}, "run_times": {"relaxation_and_ground_state": ["The learned potential PET-OMat, first guess at the structure, which DFT may not use (17 atoms): 8 s on 4 vCPUs (Intel Xeon).", "Our DFT code, r²SCAN+rVV10 single point, 22 runs: from 12 s (17 atoms, 36 k-points, light settings) to 50 s (17 atoms, 96 k-points, spin-polarised) on 16 vCPUs (AMD EPYC), summing to 9.3 min.", "Our DFT code, r²SCAN+rVV10 relaxation, 3 runs (17 atoms, spin-polarised): from 20 s (36 k-points, 2 steps) to 66 s (36 k-points, 9 steps) on 16 vCPUs (AMD EPYC), summing to 1.9 min.", "Our DFT code, r²SCAN+rVV10 single point with band energies, 2 runs (34 atoms, 48 k-points, spin-polarised): 66 s (bands at 14 k-points) and 3.2 min (bands at 92 k-points) on 16 vCPUs (AMD EPYC).", "Together these used 4.2 vCPU-hours."]}}